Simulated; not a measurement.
{"step": "Mo(NH3)I3* → Mo(NH3)I2* + I*", "face": "β-Mo₂N(001)", "about": "Part of a network of reactions for the thermal atomic layer deposition of Mo2N on itself. The slab was cut from the crystal at rev-vdW-DF2's lattice (a = 4.244, c = 7.987 Å), and is 10.3 Å thick, with its lowest 67% of atoms held and Mo and N outermost. In rev-vdW-DF2 it had the lowest surface energy of 12 endings with the film's own formula, of 8 low-index faces that aren't polar, each in its smallest cell. In rev-vdW-DF2's tests of this slab with Cl, CO and an adatom, a finer k-mesh than the energies' moved an energy of adsorption by up to 0.03 eV (1.3%), a wider cell (where the site was the same) by 0.01 eV (0.4%), and more held layers by 0.01 eV (0.6%), where the percentages are of those energies' mean size. In rev-vdW-DF2 3.5% of the bulk crystal's phonon modes are imaginary, down to 125i cm⁻¹, so it may distort, though this slab didn't. By that functional's static energies this ending would take up more N wherever the film is stable, so a lone fragment here binds to a face that would probably be partly covered. Vibrations are taken on a rigid slab, so by the reduced mass the stretch of a bond to one of its N, other than H's, can be a quarter or more too low. The film is taken to be this form of the crystal, though it may grow in another, or be amorphous.", "method": "Plane-wave PAW DFT in our DFT code. rev-vdW-DF2 made the structures and vibrations, from starts that learned potentials proposed, and r²SCAN+rVV10, optB88-vdW and RPBE are single points on those structures. optB88-vdW is close kin to rev-vdW-DF2, so their agreement shows little, and RPBE has no dispersion, so it binds large fragments too weakly. A star marks what is adsorbed. Each fragment is alone in its cell on a clean face, where a film that grows is crowded and rough. Energies are electronic, with no zero-point energy unless they say so. The slab is Mo72N36, with its lowest 72 atoms held, in a cell of 1.08 nm² by 27.5 Å, with a dipole correction. Its k-mesh is 2×2 shifted for structures and 3×3 shifted for energies, which are extrapolated from a Gaussian smearing of 0.2 eV. Each energy had a search for lower electronic states. rev-vdW-DF2's also tested for a magnet, and the other methods have spin only where it found one. Wavenumbers are with the slab held still, so by the reduced mass the stretch of a bond to one of its atoms is too low, by up to about half where that atom is much the lighter. Reactants and products are each at their lowest found, and apart, from runs that aren't among those timed here. Atoms count as bonded within 1.22 times the sum of their covalent radii plus 0.1 Å, and hollows of different stacking aren't told apart.", "search": "The learned potential PET-MAD began 18 scans and 40 guesses with the bonds half made, and refined the lowest, which it also tried at 24 other places. Another learned potential climbed from 32 copies of the lowest tops. DFT tried 3 of the lowest paths, and a lower one may exist. Moves between sites and conformers are taken to be faster than the step. One calculator jumped between all these structures, which is the likely cause of any warning on its trajectory's energy.", "known_errors": ["Against 15 barriers of small molecules on Ru, Rh, Ir and NiAl, derived from measurements (three are those of functionals that match molecular beams, one of them RPBE), the mean absolute error was 0.41 eV (46% of the mean size) in rev-vdW-DF2, 0.50 (55%) in r²SCAN+rVV10, 0.35 (39%) in optB88-vdW and 0.16 (18%) in RPBE. On average rev-vdW-DF2 put the 7 from the gas 0.56 eV (77%) too low, the 5 splittings on the surface 0.29 eV (31%) too low and the 3 recombinations 0.28 eV (22%) too high. In rev-vdW-DF2, 29 differences between them of over 0.2 eV (0.87 on average) were 58% off, and 86% had the right sign. So rev-vdW-DF2 missed our pass mark (0.2 eV and 25%, with differences under 50% off and 85% right in sign). RPBE met it. Trends between faces are barely tested. No measured case had a halogen, a precursor or a large ligand, or was on Mo or a silicide.", "In all 26 whole reactions that were checked against tabulated enthalpies (of metal halides, carbonyls and RuO₄), all four methods put the way from the gaseous precursor to the film too far uphill, by a mean 1.6 to 1.9 eV a molecule (47% to 57% of the mean size). Their spread doesn't show this error, and how it's shared among the steps is unknown.", "A random 162 steps were searched again on PET-MAD alone, about three times as hard and from another seed. In rev-vdW-DF2 its top was over 0.1 eV lower (about 14% of a typical barrier) in 24, and that much higher in 11. Only 10 of the lower ones were converged saddles that lead to the products, and those were at most 0.5 eV lower.", "As a test of the program alone, VASP made r²SCAN+rVV10 single points on the same structures for 1099 steps of smaller fragments without spin. Its barriers differed from our DFT code's by a mean 0.004 eV (0.6% of their mean size), and by at most 0.03."], "outcome": "The top is a saddle that was converged on DFT's forces, with a negative curvature along its mode. DFT relaxations from its two sides gave the structures before and after it. Those could stop at 0.05 eV/Å, so either may be a shelf and no true minimum.", "top_above_the_reactants_eV": {"rev-vdW-DF2": -0.06, "r²SCAN+rVV10": 0.18, "optB88-vdW": -0.01, "RPBE": -0.12, "range": "0.30 eV, of values near zero (0.24 eV without RPBE)"}, "reaction_energy_eV": {"rev-vdW-DF2": -1.14, "r²SCAN+rVV10": -0.94, "optB88-vdW": -1.02, "RPBE": -1.15, "range": "0.21 eV, 20% of their mean size (0.20 eV without RPBE)", "signs": "agree"}, "rates": {"about": "By transition-state theory, at kT/h over the highest in free energy of the top and the two sides, with no tunnelling, diffusion or count of equivalent paths. Where two fragments meet, a constant is per site, and is to be multiplied by both coverages. The adsorbate's atoms vibrate harmonically on a rigid slab, with imaginary modes and those under 50 cm⁻¹ raised to that, which understates the entropy of what is loosely bound.", "°C": [200, 300, 400], "forward": {"rev-vdW-DF2_zero_point_change_to_the_top_eV": -0.02, "rev-vdW-DF2_prefactor_over_the_top_at_300_°C_per_s": "5.7e+12", "log10_rate_constant_per_s": {"rev-vdW-DF2": [13.0, 13.1, 13.1], "r²SCAN+rVV10": [11.1, 11.4, 11.6], "optB88-vdW": [13.0, 13.0, 13.0], "RPBE": [13.0, 13.1, 13.1], "range": [1.9, 1.7, 1.5], "range_without_RPBE": [1.9, 1.7, 1.5]}}, "backward": {"rev-vdW-DF2_zero_point_change_to_the_top_eV": -0.02, "rev-vdW-DF2_prefactor_over_the_top_at_300_°C_per_s": "2.4e+12", "log10_rate_constant_per_s": {"rev-vdW-DF2": [0.4, 2.6, 4.2], "r²SCAN+rVV10": [0.7, 2.7, 4.2], "optB88-vdW": [1.7, 3.7, 5.0], "RPBE": [0.4, 2.6, 4.1], "range": [1.3, 1.1, 0.9], "range_without_RPBE": [1.3, 1.1, 0.8]}}}, "in_rev-vdW-DF2": {"apart": {"Mo(NH3)I3*": "Mo to 2 Mo; I to 2 Mo (×2); I to 1 Mo", "Mo(NH3)I2*": "Mo to 3 Mo and 1 N; I to 1 Mo; I to 2 Mo", "I*": "I to 4 Mo"}, "along_the_path": {"before": {"eV_against_the_top_on_the_structures_mesh": -0.01, "parting_Mo1–I3_Å": 2.92, "bonded": "Mo to 3 Mo; I to 2 Mo (×2); I to 1 Mo"}, "top": {"eV_against_the_top_on_the_structures_mesh": 0.0, "parting_Mo1–I3_Å": 3.06, "bonded": "Mo to 4 Mo; I to 1 Mo (×2); I to 2 Mo"}, "after": {"eV_against_the_top_on_the_structures_mesh": -1.02, "parting_Mo1–I3_Å": 4.11, "bonded": "Mo to 5 Mo; I to 1 Mo; I to 4 Mo; I to 3 Mo"}}, "at_the_top": {"bonds_to_the_slab_Å": {"Mo1–Mo(s)": [2.31, 2.98, 2.99, 3.41], "I2–Mo(s)": [2.79], "I3–Mo(s)": [2.9, 3.05], "I4–Mo(s)": [2.84]}, "own_bonds_Å": {"Mo1–I2": 2.84, "Mo1–I3": 3.06, "Mo1–I4": 2.98, "Mo1–N5": 2.25, "N5–H6": 1.03, "N5–H7": 1.03, "N5–H8": 1.03}, "bader_charge_e": -0.66, "bader_charges_e": {"Mo1": 0.62, "I2": -0.42, "I3": -0.45, "I4": -0.48, "N5": -1.08, "H6": 0.39, "H7": 0.37, "H8": 0.38}, "work_function_eV": {"clean": 4.15, "with_it": 3.8}, "d_band_centre_of_the_bonded_atoms_when_clean_eV": -0.31, "largest_move_of_a_slab_atom_Å": 0.3, "wavenumbers_cm-1": "29i 31 36 44 62 66 89 99 108 112 125 132 153 178 186 360 580 614 1196 1561 1581 3231 3343 3387", "structure_Å": "Mo1 0.00 0.00 1.76; I2 -2.10 1.80 2.40; I3 1.97 2.31 2.15; I4 -1.89 -2.15 2.61; N5 1.60 -1.22 2.78; H6 1.35 -2.20 2.92; H7 1.79 -0.82 3.71; H8 2.49 -1.20 2.25; Mo(s) 0.94 0.88 -0.15; Mo(s) -1.92 -2.01 -0.23; Mo(s) -1.99 0.92 -0.25; Mo(s) 0.96 -1.97 -0.26; Mo(s) 1.11 3.99 -0.25"}}, "notes": ["Past the top further bonds part, to give Mo(NH3)I* + 2 I*, so the path doesn't end at the equation's products, and any backward rate follows only from detailed balance.", "In rev-vdW-DF2, RPBE the top lies below the reactants or the products, so the barrier is only the rise to the higher of those."], "doubts": ["Some of these results are doubtful; see the notes after them."], "notes_on_the_results": {"doubts": ["Mo(NH3)I3* has a moment in r²SCAN+rVV10 that differs from rev-vdW-DF2's by over 2 μB, so that energy may include the slab's own magnetism."]}, "run_times": ["a search for a fragment's poses with the learned potential PET-MAD (116 atoms): 1,046 s on 16 vCPUs (Intel Xeon).", "a search for a step's saddles with the learned potential PET-MAD (116 atoms): 1,232 s on 16 vCPUs (AMD EPYC).", "rev-vdW-DF2 search for a saddle and its ends in our DFT code, with the learned potential PET-MAD choosing the steps, 2 runs (116 atoms): 558 to 4,163 s each on 16 vCPUs (AMD EPYC, Intel Xeon).", "rev-vdW-DF2 relaxation of a slab in our DFT code (108 atoms): 56 s on 16 vCPUs (AMD EPYC).", "rev-vdW-DF2 single point on a slab in our DFT code, with a search for lower electronic states, 2 runs (108 atoms): 31 to 1,487 s each on 16 vCPUs (AMD EPYC, Intel Xeon).", "r²SCAN+rVV10 single point on a slab in our DFT code, with a search for lower electronic states, 2 runs (108 to 116 atoms): 227 to 528 s each on 16 vCPUs (AMD EPYC, Intel Xeon).", "optB88-vdW single point on a slab in our DFT code, with a search for lower electronic states, 2 runs (108 to 116 atoms): 91 to 95 s each on 16 vCPUs (AMD EPYC, Intel Xeon).", "RPBE single point on a slab in our DFT code, with a search for lower electronic states, 2 runs (108 to 116 atoms): 119 to 122 s each on 16 vCPUs (Intel Xeon).", "searches for saddles and their ends with a learned potential, and not DFT (116 atoms): 26 s on one shared H100.", "rev-vdW-DF2 single point on a slab in our DFT code, with a search for lower electronic states (116 atoms): 259 s on 32 vCPUs (AMD EPYC).", "rev-vdW-DF2 force constants of an adsorbate by finite differences in our DFT code, 2 runs (116 atoms): 1,201 to 1,269 s each on 16 vCPUs (AMD EPYC, Intel Xeon)."]}